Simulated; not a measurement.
{"material": "amorphous Ga₉₄Zn₆ oxide", "family": "amorphous oxide semiconductors", "design": {"base": "Ga", "second": "Zn", "second_percent": 6, "third": null, "third_percent": 0, "fourth": null, "fourth_percent": 0}, "nominal_atomic_percent": {"Ga": 38.06, "O": 59.51, "Zn": 2.43}, "method": "One cell of this glass, which learned potentials quenched from the melt and DFT then relaxed. One cell's values scatter about the glass's. Springs kept the hot anions from pairing. So fast a quench leaves more disorder than a real glass has, and the composition may really crystallise or unmix. VASP then calculated the cells in r²SCAN+rVV10 at one k-point, without spin. A cell counts as relaxed if no force is over 0.15 eV/Å. A learned potential proposes how the ions follow a strain or a field, and directions in which it slides are pinned. That can leave one cell's modulus a fifth too high. The moduli are Voigt's averages, an upper bound. Neighbours are counted within 1.32 times the cation's usual distance to its three nearest anions, and their means are over the cations. The mean bond length averages each kind of bond's median. The formation energy is from the elements' crystals and molecules, whose runs had their own cutoff and k-meshes, with no correction. The electrons' responses are plain r²SCAN's. The spectrum is of independent electrons on a finer mesh, with the empty bands raised by HSE06's shift. Tauc's line is fitted where α is 30,000 to 200,000 per cm, and no gap is given where it ends well below the cells' lowest transitions. The index is at 633 nm, from ε∞ in a finite field, with that spectrum's dispersion.", "check_against_measurements": {"summary": "Against measurements on dense films and bulk glasses of oxides and oxynitrides, this method's mean error, and its root-mean-square error in a change, were: density 1% low and 5% (45 cases); Young's modulus 18% low and 21% (29 cases); index 1% high and 3% (34 cases); dielectric constant κ 3% low and 37% (76 cases); Tauc gap 13% low and 23% (31 cases, and 1 with no value). Over amorphous materials of all sorts, they were 1% high and 2% for 50 bond lengths, and 1% high and 13% for 53 coordination numbers. No formation energy or thermal conductivity was compared.", "properties": {"density": {"bar": "met", "least_change_taken_as_resolved": "12%"}, "Young's modulus": {"bar": "missed, with an error in a change of 21% (23% among films), against a bar of 11% and 64% for predicting no change", "least_change_taken_as_resolved": "26%"}, "refractive index": {"bar": "missed, with an error in a change of 4.1% among films, against a bar of 3.5% and 19% for predicting no change", "least_change_taken_as_resolved": "7%"}, "dielectric constant κ": {"bar": "missed, with an error in a change of 37% (45% among films), against a bar of 15% and 90% for predicting no change", "least_change_taken_as_resolved": "57%"}, "mean bond length": {"bar": "missed, with an error in a change of 2.7% among films, against a bar of 2% and 22% for predicting no change", "least_change_taken_as_resolved": "4%"}, "mean coordination number": {"bar": "missed, with an error in a change of 13% (15% among films), against a bar of 10% and 69% for predicting no change", "least_change_taken_as_resolved": "17%"}}}, "atoms_in_the_cell": {"Ga": 38, "O": 59, "Zn": 2}, "density_g_per_cm3": 5.293, "youngs_modulus_gpa": 114.576, "mean_coordination": 4.675, "mean_bond_length_angstrom": 1.914, "formation_energy_ev_per_atom": -1.991, "static_dielectric_constant": 11.288, "refractive_index": 1.897, "bulk_modulus_gpa": 99.765, "shear_modulus_gpa": 43.778, "electronic_dielectric_constant": 3.495, "hse06_gap_between_levels_at_gamma_ev": 3.335, "failures": [], "structure_from_the_learned_potential": {"cubic_cell_side_angstrom": 10.568, "positions_angstrom": {"Ga": [[2.715, 5.057, 8.369], [3.846, 8.642, 0.581], [10.291, 6.463, 9.791], [2.93, 6.391, 2.111], [3.179, 0.884, 9.646], [2.817, 8.514, 4.213], [10.414, 9.574, 3.717], [4.617, 3.443, 3.305], [0.486, 3.493, 9.67], [7.767, 2.914, 2.781], [8.014, 2.613, 10.109], [5.915, 5.909, 2.04], [2.931, 10.18, 6.727], [10.24, 9.606, 6.737], [7.551, 10.155, 3.074], [5.195, 8.786, 8.772], [10.187, 4.41, 6.241], [7.563, 0.152, 7.822], [1.032, 2.188, 7.12], [1.988, 8.15, 8.581], [10.4, 4.829, 1.998], [6.002, 0.743, 0.341], [7.285, 5.889, 9.594], [6.557, 2.72, 5.924], [4.965, 0.524, 3.566], [2.595, 3.705, 1.18], [3.717, 2.681, 6.109], [10.299, 6.815, 4.798], [0.54, 9.042, 0.855], [2.747, 5.537, 5.29], [8.558, 7.182, 2.063], [5.326, 5.904, 7.246], [9.124, 1.659, 5.089], [5.772, 8.804, 5.724], [7.205, 5.652, 4.864], [5.327, 3.207, 8.94], [2.502, 0.712, 2.156], [0.038, 0.444, 9.423]], "O": [[6.084, 0.07, 2.09], [1.584, 1.659, 9.179], [8.846, 8.891, 2.867], [1.638, 5.027, 2.165], [0.838, 10.339, 2.382], [3.094, 10.419, 0.609], [0.993, 8.198, 4.154], [5.209, 2.045, 4.726], [8.792, 9.373, 7.953], [2.18, 7.967, 1.342], [8.901, 5.585, 5.656], [6.44, 7.127, 6.003], [7.805, 1.405, 6.494], [8.582, 1.096, 3.263], [1.504, 8.994, 6.97], [7.056, 6.744, 3.331], [0.004, 2.746, 5.546], [2.202, 4.153, 9.991], [3.509, 3.963, 4.723], [6.308, 9.977, 4.467], [3.392, 10.065, 3.389], [9.856, 10.479, 0.444], [3.646, 7.88, 9.355], [4.649, 1.957, 10.145], [1.292, 6.436, 8.743], [5.2, 2.424, 7.265], [3.487, 6.181, 6.864], [7.105, 2.302, 1.11], [9.748, 6.171, 3.081], [9.774, 2.243, 10.092], [10.531, 3.745, 7.921], [4.567, 4.848, 8.722], [2.488, 1.252, 6.095], [10.171, 4.859, 0.128], [7.918, 3.133, 4.661], [9.922, 7.564, 0.695], [10.448, 0.741, 7.608], [3.903, 8.949, 5.714], [6.182, 4.631, 6.087], [7.036, 3.999, 9.331], [3.753, 10.302, 8.335], [9.524, 3.279, 2.295], [4.599, 7.145, 1.544], [2.443, 3.594, 7.18], [10.119, 0.051, 5.144], [1.575, 2.212, 1.487], [6.302, 4.278, 3.04], [3.284, 6.738, 3.946], [6.174, 7.001, 8.576], [4.085, 4.62, 1.84], [0.926, 5.582, 5.516], [6.129, 9.568, 7.38], [7.152, 1.091, 9.371], [9.496, 8.101, 5.823], [4.011, 1.857, 2.522], [8.817, 6.382, 8.703], [1.0, 9.287, 9.614], [7.359, 6.208, 0.842], [5.506, 9.497, 10.431]], "Zn": [[10.171, 1.492, 1.611], [8.222, 7.552, 7.233]]}}, "structure_relaxed_by_dft": {"cubic_cell_side_angstrom": 10.533, "positions_angstrom": {"Ga": [[2.726, 5.066, 8.367], [3.831, 8.626, 0.575], [10.256, 6.409, 9.744], [2.912, 6.389, 2.106], [3.159, 0.887, 9.611], [2.801, 8.49, 4.2], [10.362, 9.528, 3.702], [4.636, 3.456, 3.33], [0.537, 3.441, 9.673], [7.761, 2.909, 2.789], [8.003, 2.619, 10.088], [5.868, 5.896, 2.014], [2.917, 10.152, 6.698], [10.195, 9.569, 6.715], [7.512, 10.106, 3.055], [5.194, 8.741, 8.74], [10.123, 4.407, 6.255], [7.551, 0.135, 7.814], [1.021, 2.194, 7.107], [1.989, 8.127, 8.54], [10.411, 4.788, 2.005], [5.973, 0.756, 0.334], [7.263, 5.85, 9.531], [6.545, 2.693, 5.93], [4.935, 0.537, 3.548], [2.677, 3.658, 1.189], [3.702, 2.682, 6.098], [10.233, 6.788, 4.774], [0.511, 8.995, 0.849], [2.717, 5.53, 5.294], [8.51, 7.14, 2.034], [5.312, 5.889, 7.198], [9.116, 1.654, 5.078], [5.756, 8.763, 5.691], [7.153, 5.582, 4.79], [5.322, 3.193, 8.907], [2.467, 0.725, 2.147], [10.53, 0.429, 9.395]], "O": [[6.047, 0.092, 2.076], [1.569, 1.669, 9.133], [8.814, 8.85, 2.836], [1.69, 4.974, 2.181], [0.815, 10.314, 2.365], [3.098, 10.393, 0.615], [0.983, 8.154, 4.127], [5.202, 2.043, 4.701], [8.774, 9.309, 7.965], [2.14, 7.942, 1.329], [8.836, 5.576, 5.637], [6.395, 7.074, 5.944], [7.794, 1.38, 6.48], [8.548, 1.083, 3.25], [1.487, 8.958, 6.928], [7.015, 6.761, 3.29], [0.018, 2.757, 5.531], [2.248, 4.152, 9.983], [3.493, 3.967, 4.713], [6.282, 9.953, 4.449], [3.358, 10.059, 3.386], [9.763, 10.404, 0.446], [3.64, 7.837, 9.326], [4.616, 1.974, 10.131], [1.294, 6.41, 8.711], [5.172, 2.374, 7.254], [3.471, 6.198, 6.857], [7.059, 2.348, 1.12], [9.712, 6.132, 3.06], [9.75, 2.209, 10.082], [10.487, 3.725, 7.929], [4.584, 4.849, 8.703], [2.469, 1.26, 6.072], [10.159, 4.815, 0.141], [7.912, 3.124, 4.67], [9.864, 7.517, 0.671], [10.39, 0.742, 7.58], [3.889, 8.919, 5.692], [6.145, 4.586, 6.073], [7.04, 3.974, 9.251], [3.732, 10.258, 8.311], [9.521, 3.249, 2.316], [4.574, 7.178, 1.559], [2.443, 3.611, 7.167], [10.123, 0.064, 5.124], [1.557, 2.211, 1.429], [6.33, 4.309, 3.111], [3.283, 6.716, 3.942], [6.178, 6.998, 8.524], [4.163, 4.641, 1.834], [0.901, 5.577, 5.524], [6.111, 9.543, 7.342], [7.126, 1.102, 9.346], [9.417, 8.104, 5.762], [3.969, 1.912, 2.494], [8.801, 6.323, 8.633], [1.008, 9.275, 9.58], [7.316, 6.149, 0.814], [5.507, 9.469, 10.392]], "Zn": [[10.11, 1.455, 1.617], [8.173, 7.499, 7.182]]}}, "run_times": ["melt and quench on the learned potential PET-MAD-S 1.6 (with VASP's single points, to correct its pressure), 6 runs (99 to 101 atoms): 2,060 to 3,902 s each on 16 vCPUs (AMD EPYC, Intel Xeon).", "r²SCAN+rVV10 relaxation in VASP, 6 runs (99 to 101 atoms): 510 to 2,089 s each on 16 vCPUs (AMD EPYC, Intel Xeon).", "r²SCAN response to a field in VASP, 4 runs (99 to 101 atoms): 1,393 to 2,796 s each on 16 vCPUs (AMD EPYC, Intel Xeon).", "r²SCAN+rVV10 force constants in VASP, 4 runs (99 to 101 atoms): 988 to 1,737 s each on 16 vCPUs (AMD EPYC).", "r²SCAN+rVV10 elastic constants in VASP, 6 runs (99 to 101 atoms): 1,454 to 2,103 s each on 16 vCPUs (AMD EPYC, Intel Xeon).", "HSE06 levels in VASP, 4 runs (99 to 101 atoms): 243 to 575 s each on 16 vCPUs (AMD EPYC).", "r²SCAN optical spectrum in VASP, 4 runs (99 to 101 atoms): 1,157 to 3,343 s each on 16 vCPUs (AMD EPYC)."]}